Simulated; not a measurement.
{"formula": "PbCd2Ni6Te3O18", "space_group": "P6_3/m", "property": "refractive index and optical absorption", "method": {"name": "r²SCAN+U by independent particles, moved to HSE06's gap, without excitons, local fields, phonons or spin–orbit coupling", "program": "dft", "known_error": "We have no test on magnets, and in our tests on 54 other crystals with direct gaps over 1.2 eV, it missed the refractive index measured below the gap by 3% on average."}, "notes": ["In a magnet one shift for all transitions is crude, and those within an ion's own shell, which colour many such crystals, are missing. If p, d or f levels of Pb and Te form a band edge, spin–orbit coupling mixes them, which can brighten a weak or forbidden transition, though not one that parity forbids, and can shrink the spread between polarisations.", "The onsets share the error of HSE06's gap. In our tests on 44 magnetic insulators of 3d metals, HSE06 missed the measured gap, mostly an edge of absorption, by 0.7 eV on average, and was usually too wide.", "The remaining notes are on the crystal's structure and ground state.", "In our tests on oxides of divalent Mn or Ni, the gap in r²SCAN with a U was mostly too narrow, by up to 1.8 eV.", "r²SCAN+U can choose the wrong magnetic order, or give one to a crystal that really has none."], "structure": {"cell": {"a": 9.387, "c": 8.925}, "sites": [["Pb", "2b", 0, 0, 0], ["Cd", "4f", "1/3", "2/3", 0.064], ["Ni", "12i", 0.0094, 0.3585, 0.0887], ["Te", "6h", 0.3598, 0.3364, 0.25], ["O", "6h", 0.1283, 0.5485, 0.25], ["O", "6h", 0.2941, 0.1083, 0.25], ["O", "12i", 0.1015, 0.7963, 0.0919], ["O", "12i", 0.1237, 0.5174, 0.5894]], "relaxed_in": "r²SCAN+U (U = 2.4 eV on Ni)", "starting_structure": "a calculated one from the Materials Project"}, "values": {"refractive_index_at_long_wavelengths": 2.08, "electronic_permittivity": 4.31, "refractive_index_at_589_nm": 2.13, "refractive_index_at_589_nm_by_polarisation": {"across c": 2.13, "along c": 2.14}, "birefringence_at_long_wavelengths": 0.016, "birefringence_at_589_nm": 0.012, "abbe_number": 26, "onset_of_direct_absorption_at_1_per_μm_eV": 3.86, "onset_above_band_gap_eV": 0.34, "onset_of_direct_absorption_at_10_per_μm_eV": 4.55, "direct_absorption_at_589_nm_per_μm": 0, "efficiency_of_an_ideal_solar_cell_0.5_μm_thick_by_direct_absorption_percent": 0.3}, "ground_state": {"method": "r²SCAN+U", "program": "dft", "energy_above_hull_meV_per_atom": 0, "magnetic_order": "antiferromagnetic"}, "notes_on_the_results": {"notes": ["Every transition is moved up by 0.99 eV, which makes the least direct gap 3.59 eV, as in HSE06. The band gap in HSE06 is 3.52 eV, and without phonons nothing is absorbed between the two.", "The transition across r²SCAN+U's least direct gap, at Γ, is weak: its Kane energy 2|p|²/m is 0.03 eV, as a mean over polarisations (0.05 across c and 0.00 along c). That is summed over the 4 transitions within about 0.03 eV of the lowest. The first transition at that point whose mean Kane energy is 1 eV or more lies 0.90 eV higher.", "Some polarisation reaches 1 per μm at 3.81 eV, and at 4.15 eV all of them do, a spread of 0.34 eV. By axis, it is first reached at 3.81 eV across c and 4.15 eV along c.", "Up to 11 eV, the mean ε₂, smoothed by 0.1 eV, has peaks of 3.5 at 6.2 eV, 4.6 at 7.3 eV and 3.6 at 9.4 eV."]}, "run_times": {"this_property": ["HSE06 single point with band energies (60 atoms, 2×2×2 k-mesh, bands at 3 k-points, spin-polarised): 3.3 min on 32 vCPUs (Intel Xeon).", "r²SCAN+U single point with independent-particle optics (60 atoms, 80 k-points, 535 bands, k·p interpolation between the k-points, spin-polarised): 8.4 min on 16 vCPUs (Intel Xeon).", "r²SCAN+U single point with independent-particle optics (60 atoms, 80 k-points, 1 k-point for the optics, 147 empty bands, spin-polarised): 8.3 min on 16 vCPUs (Intel Xeon).", "Together these used 6.2 vCPU-hours."]}}